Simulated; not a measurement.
{"formula": "Zn3V2O8", "space_group": "Cmce", "property": "vacancy", "of": {"defect": "O vacancy", "site": ["O", "8f", 0, 0.2501, 0.2277], "charge": 0}, "method": {"name": "r²SCAN supercell, relaxed in a fixed cell", "program": "dft", "known_error": "In 25 pure metals the vacancy's energy was 0.3 eV from the measured one on average and up to 1.1 eV off, and O's in twelve oxides 0.8 eV and up to 1.9; no alloy or metallic compound was checked, and of magnetic compounds only two oxides, whose O vacancies were 0.3 and 0.9 eV too high."}, "notes": ["It is in a supercell of 78 atoms that repeats every 10.2 Å.", "In the compound the chemical potential of O is at most its element's, and wherever it is lower, the vacancy costs less by as much.", "Only the neutral defect was calculated, though in a crystal with a gap a charged one may cost less.", "An element's sites are numbered in the order in which the structure lists them.", "The remaining notes are on the crystal's structure and ground state.", "In our tests on thirteen oxides of pentavalent V, the gap in r²SCAN was from 13% narrower than the measured one to 30% wider, and more often wider."], "structure": {"cell": {"a": 6.052, "b": 11.54, "c": 8.243}, "sites": [["Zn", "4a", 0, 0, 0], ["Zn", "8e", 0.25, 0.1361, 0.25], ["V", "8f", 0, 0.1223, 0.6202], ["O", "8f", 0, 0.0005, 0.7547], ["O", "8f", 0, 0.2501, 0.2277], ["O", "16g", 0.2284, 0.1183, 0.5011]], "relaxed_in": "r²SCAN", "starting_structure": "a calculated one from the Materials Project"}, "values": {"formation_energy_with_its_atom_put_in_its_element_eV": 4.97, "the_same_with_no_atom_moved_eV": 5.26, "element_as": "O₂ molecules", "change_of_net_moment_muB": 0.0}, "ground_state": {"method": "r²SCAN", "program": "dft", "energy_above_hull_meV_per_atom": 0, "magnetic_order": "none"}, "notes_on_the_results": {"notes": ["Of the sites that DFT relaxed, the cheapest is O2.", "Relaxing moves the nearest atoms: 1 V by 0.01 Å inwards; 2 Zn by 0.41 Å inwards on average. The distances that shorten by 0.4 Å or more, to under 3.6 Å, are 1 Zn–Zn from 3.03 to 2.54 Å and 2 V–Zn from 3.35 to 2.92 Å.", "The crystal's gap in r²SCAN is 3.06 eV, and the vacancy leaves 2.0 electrons in it, about 0.8 eV above the valence band.", "A learned potential (PET-OMat) gave DFT its first guesses, and found no other low minimum by pushing the atoms around this vacancy. From the undistorted crystal, DFT reached the same energy. Also relaxed: O3, 0.03 eV higher (its largest move is V's 0.34 Å and its highest filled level lies about 2.7 eV above the valence band); O1, 0.24 eV higher (its largest move is Zn's 0.24 Å and its highest filled level lies about 1.4 eV above the valence band)."]}, "run_times": {"this_property": ["The learned potential PET-OMat, relaxations of a supercell with a vacancy (77 atoms, 3 defect positions): 1.8 min on 16 vCPUs (AMD EPYC).", "r²SCAN relaxation in a fixed cell, 8 runs (9 k-points): from 2.4 min (78 atoms, 5 steps) to 27 min (77 atoms, spin-polarised, 2 steps) on 16 vCPUs, summing to 64 min.", "r²SCAN relaxation in a fixed cell, 2 runs (77 atoms, 9 k-points, spin-polarised): 20 min (9 steps) and 21 min (8 steps) on 32 vCPUs (AMD EPYC).", "r²SCAN single point, 17 runs: from 19 s (26 atoms, 72 k-points) to 16 min (77 atoms, 9 k-points, spin-polarised) on 16 vCPUs, summing to 84 min.", "r²SCAN single point (26 atoms, 3×3×3 k-mesh): 5 s on 4 vCPUs (AMD EPYC).", "r²SCAN relaxation in a fixed cell, with its SCF unconverged, 2 runs (77 atoms, 9 k-points, spin-polarised, 1 step): 11 min each on 16 vCPUs (AMD EPYC).", "Together these used 67 vCPU-hours.", "Its runs, timed or not, include those on the perfect crystal, but not any shared ones behind its element's energy."]}}